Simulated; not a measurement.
{"formula": "BiGaO3", "space_group": "Pmc2_1", "property": "dielectric response", "method": {"name": "r²SCAN perturbation theory, at 0 K", "program": "dft", "known_error": "In our tests of r²SCAN on salts of Pb or Bi, without spin–orbit coupling, the static permittivity was typically 17% from the measured one and up to 68% (12 crystals), and no electronic permittivity under 10 was compared with a measurement."}, "notes": ["r²SCAN can greatly overstate the polar distortion of a salt of Pb or Bi, and the frequencies and the static permittivity may then be well off.", "The indices and the reflectance, at normal incidence, hold well below the gap and above the vibrations, and the polarisability is by Clausius and Mossotti's relation. A single permittivity is a mean over directions, and the single index and the reflectance follow from the mean electronic permittivity. The principal indices are listed lowest first, and the birefringence is their spread.", "Tensors have x along a and y in the plane of a and b, and a Born tensor is that of the atom at its site's listed position, with a row for each direction of the field. An element's sites are numbered in the structure's order.", "The listed frequencies are harmonic, at Γ and transverse, with each degenerate set given once. Stability away from Γ wasn't calculated.", "The static permittivity is for a cell that keeps its shape, so it leaves out any part from a piezoelectric strain.", "The remaining notes are on the crystal's structure and ground state.", "With spin–orbit coupling a gap in r²SCAN is usually too narrow, so it needn't be nearer the real one than the gap without."], "caution": "The crystal's structure or ground state is in some doubt; see the notes after the results.", "values": {"static_permittivity": 49.6, "electronic_permittivity": 5.15, "ionic_permittivity": 44.4, "refractive_index": 2.27, "principal_refractive_indices": [2.195, 2.219, 2.39], "birefringence": 0.194, "reflectance_below_the_gap": 0.151, "electronic_polarisability_Å3_per_formula_unit": 8.91, "static_permittivity_tensor": [[114, 0, 0], [0, 16.6, 0], [0, 0, 17.8]], "electronic_permittivity_tensor": [[5.71, 0, 0], [0, 4.92, 0], [0, 0, 4.82]], "born_charges_e": [{"site": "Bi", "mean": 4.41, "tensor": [[5.59, 0, 0], [0, 3.87, 0.69], [0, 0.84, 3.76]]}, {"site": "Ga", "mean": 3.27, "tensor": [[3.02, 0, 0], [0, 3.58, 0.23], [0, 0.04, 3.2]]}, {"site": "O1", "mean": -2.46, "tensor": [[-2.56, 0, 0], [0, -2.14, -0.05], [0, 0.27, -2.67]]}, {"site": "O2", "mean": -2.63, "tensor": [[-3.47, 0, 0], [0, -2.31, -0.09], [0, 0.03, -2.12]]}, {"site": "O3", "mean": -2.58, "tensor": [[-2.57, 0, 0], [0, -3.0, 0.19], [0, 0.37, -2.17]]}], "infrared_active_frequencies_cm-1": [62, 67, 114, 165, 174, 175, 233, 235, 268, 278, 313, 327, 367, 382, 413, 445, 493, 523, 550, 633, 635, 691], "permittivity_that_each_adds": [1.04, 32.3, 0.1, 0.82, 0.0, 0.64, 0.21, 0.57, 3.45, 0.22, 1.6, 2.18, 0.32, 0.25, 0.3, 0.01, 0.02, 0.11, 0.1, 0.02, 0.1, 0.06], "other_optical_frequencies_cm-1": [41, 178, 281, 378, 632], "highest_polar_longitudinal_frequency_cm-1": 718}, "structure": {"cell": {"a": 3.641, "b": 5.855, "c": 6.032}, "sites": [["Bi", "2a", 0, 0.1735, 0], ["Ga", "2b", 0.5, 0.3084, 0.4327], ["O", "2a", 0, 0.2294, 0.3598], ["O", "2b", 0.5, 0.0381, 0.6175], ["O", "2b", 0.5, 0.4377, 0.1147]], "relaxed_in": "r²SCAN", "starting_structure": "a calculated one from the Alexandria database"}, "ground_state": {"method": "r²SCAN", "program": "dft", "energy_above_hull_meV_per_atom": 42, "magnetic_order": "none"}, "notes_on_the_results": {"notes": ["Of the 44.4 that the ions add to the mean permittivity, 32.3 comes from the vibration at 67 cm⁻¹ (kinetic energy 35% Bi, 34% O and 30% Ga). The lowest vibration that adds 0.1 or more is at 62 cm⁻¹ (81% Bi and 12% Ga), and adds 1.04. The polar vibrations' mean frequency, weighted by what each adds and taken over inverse squares, is 76 cm⁻¹.", "The lowest optical vibration's kinetic energy is 100% Bi, and the highest one's 94% O.", "The remaining notes are on the crystal's structure and ground state.", "Another structure of this formula, a measured one (COD 4002370) in space group Pcca, lies 26 meV per atom below the crystal.", "Without spin–orbit coupling, a wide gap in r²SCAN of an oxide of Bi is typically within about 10% of the measured edge of absorption."]}, "run_times": {"this_property": ["r²SCAN DFPT Γ-point phonons, permittivity and Born charges with their ground state (10 atoms, 72 k-points, further k-points of its own for the field's response): 18 s on 16 vCPUs (AMD EPYC).", "r²SCAN DFPT Γ-point phonons with their ground state (10 atoms, 300 k-points): 31 s on 16 vCPUs (AMD EPYC).", "Together these used 13 vCPU-minutes."]}}